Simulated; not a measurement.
{"formula": "MgRuSb", "space_group": "P4/nmm", "property": "Mössbauer parameters", "of": {"nucleus": "99Ru"}, "method": {"name": "r²SCAN", "program": "dft", "known_error": "In our tests its isomer shifts missed 11 measured ones by 0.06 mm/s on average, of a range of 1.9."}, "notes": ["The parameters are for atoms at rest. Velocities are for the γ ray of 89.4 keV. The coupling is eQVzz, for the excited level's tabulated quadrupole moment Q of +231 mb (Stone, IAEA, INDC(NDS)-0833, 2021).", "The isomer shift is against Ru metal, from the density at the nucleus by a straight line that is fitted to the measured shifts of 11 sites. Four of those are complex ions, which we calculated in salts of our own choice. We haven't compared this nucleus's calculated couplings with measured ones.", "Spin–orbit coupling is left out, which can move the gradients at and beside Sb. In our tests it moved some heavy elements' by next to nothing, and Bi's in Bi₂Se₃ by over half."], "structure": {"origin_choice": 2, "cell": {"a": 4.357, "c": 6.179}, "sites": [["Mg", "2c", 0.25, 0.25, 0.278], ["Ru", "2a", 0.75, 0.25, 0], ["Sb", "2c", 0.25, 0.25, 0.7512]], "relaxed_in": "r²SCAN", "starting_structure": "a calculated one from the Alexandria database"}, "values": {"sites": {"Ru": {"isomer_shift_mm_per_s": -0.62, "quadrupole_coupling_mm_per_s": 0.06, "Vzz_1e21_V_per_m2": 0.79, "asymmetry": 0, "Vzz_axis": "along c"}}}, "ground_state": {"method": "r²SCAN", "program": "dft", "energy_above_hull_meV_per_atom": 0, "magnetic_order": "none"}, "notes_on_the_results": {"notes": ["By Löwdin's projections, Ru's d orbitals hold 7.83 electrons, and dxy + dx²−y² − (dxz + dyz)/2 − dz² is −0.19, with z along the axis of Vzz. These counts move charge from anions to cations, so they compare only between sites with like neighbours, and to about 0.03 electron. A positive imbalance makes Vzz more positive, but uneven p orbitals, which aren't counted, often outweigh it."]}, "run_times": {"this_property": ["r²SCAN single point with electric field gradients (6 atoms, 3,380 k-points): 9 s on 16 vCPUs (AMD EPYC).", "r²SCAN single point with electric field gradients (6 atoms, 1,694 k-points): 17 s on 4 vCPUs (AMD EPYC).", "r²SCAN single point (6 atoms, 720 k-points): 14 s on 4 vCPUs (AMD EPYC).", "Together these used 4.5 vCPU-minutes."]}}